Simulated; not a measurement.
{"formula": "ScZrSn2", "space_group": "P2/c", "property": "electric field gradients and quadrupole couplings", "method": {"name": "r²SCAN", "program": "dft", "known_error": "In our tests on 74 crystals, 83 quadrupole couplings of various elements lay typically 10% from the measured ones, and within 25% four times in five, though small ones can be far off."}, "notes": ["The gradients are for atoms at rest. Vzz is the tensor's principal value of largest size. A coupling is the size of eQVzz/h, for the isotope's tabulated quadrupole moment Q (Stone, IAEA, INDC(NDS)-0833, 2021). A site's number counts its element's sites in the structure's order.", "Spin–orbit coupling is left out, which can move the gradients at and beside Sn. In our tests it moved some heavy elements' by next to nothing, and Bi's in Bi₂Se₃ by over half."], "caution": "Some of these results are doubtful; see the notes after them.", "values": {"sites": {"Sc": {"Vzz_1e21_V_per_m2": -0.27, "asymmetry": 0.87, "Vzz_axis": "at 84° to its shortest bond (to Sn)", "isotope": "45Sc", "quadrupole_coupling_size_MHz": 1.42, "highest_NQR_line_MHz": 0.279}, "Zr": {"Vzz_1e21_V_per_m2": -1.24, "asymmetry": 0.58, "isotope": "91Zr", "quadrupole_coupling_size_MHz": 5.28, "highest_NQR_line_MHz": 1.5}, "Sn1": {"Vzz_1e21_V_per_m2": 10.5, "asymmetry": 0.99}, "Sn2": {"Vzz_1e21_V_per_m2": 11.4, "asymmetry": 0.87}}}, "structure": {"cell": {"a": 5.876, "b": 5.884, "c": 11.232, "beta": 105.37}, "sites": [["Sc", "4g", 0.1956, 0.1284, 0.1304], ["Zr", "4g", 0.3171, 0.3805, 0.8721], ["Sn", "4g", 0.1712, 0.3731, 0.6016], ["Sn", "4g", 0.3207, 0.1212, 0.3998]], "relaxed_in": "r²SCAN", "starting_structure": "a calculated one from the Alexandria database"}, "ground_state": {"method": "r²SCAN", "program": "dft", "energy_above_hull_meV_per_atom": 55, "magnetic_order": "none"}, "notes_on_the_results": {"notes": ["At Zr, Sn1 and Sn2, a coarser mesh of k-points may change the gradient by up to a quarter, or by 0.04 × 10²¹ V/m² where it is small.", "Where the asymmetry is near 1, Vzz's sign and axis say little."]}, "run_times": {"this_property": ["r²SCAN single point with electric field gradients, 2 runs (16 atoms): 36 s (270 k-points) and 54 s (528 k-points) on 16 vCPUs (Intel Xeon)."]}}